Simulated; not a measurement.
{"material": "amorphous As₄₇Se₅₃", "nominal_atomic_percent": {"As": 47.0, "Se": 53.0}, "how_its_cells_were_made": "A learned potential (a NEP) cooled 6 melts of about 100 atoms (starting temperature 1200 K) at 0.7 K/ps, under 0.3 GPa, and another, PET-MAD, annealed them. VASP, in r²SCAN+rVV10 without spin, then relaxed each glass's atoms and volume at 0 K. The melts were cooled under a load, which was chosen to bring six trial glasses near their measured densities. So fast a quench leaves more disorder than a real glass has, and the composition may really crystallise or unmix.", "cells": 6, "density": {"method": "The volume that VASP's r²SCAN+rVV10 gave after the learned potential's quench.", "known_error": "It was about 4% under the measured density in 32 chalcogenide glasses and films.", "g_per_cm3": 4.41}, "thermal_conductivity": {"method": "Calculated by the harmonic theory of Allen and Feldman, in r²SCAN+rVV10 without spin, by our plane-wave PAW DFT code. That relaxed each cell's atoms again at its volume, to 0.003 eV/Å, and found its force constants by perturbation theory, at 300 eV and Γ. They were interpolated to 4×4×4 wavevectors, with the long-ranged forces of the Born charges. A mode's diffusivity sums its couplings to the others by the heat flux, and we gave that sum's delta function a Gaussian's standard deviation of 0.38 to 0.4 meV, which is four spacings of the lower half of the modes. The modes have Bose–Einstein statistics, and the structure is frozen at every temperature. Anharmonicity, the long free paths of sound waves, any electrons' heat and a film's interfaces are left out.", "known_error": "It usually reads low, and it failed its check on changes. For about 35 chalcogenide glasses and films at room temperature, it gave a median of about 0.75 of the measured value, and 0.6 to 1.15 for eight in ten. Most bulk selenides read about 0.7, as did Ge₂Sb₂Te₅, the best-measured film, while one laboratory's films and two Te-rich glasses mostly read high. It followed the changes among bulk Ge–Ga–Se glasses, but among like tellurides it did worse than assuming none. Other temperatures are unchecked, and many such glasses soften or crystallise below 600 K.", "numerical_tests": "In tests on about ten chalcogenide cells, another k-point moved the value at 300 K by up to 4%, and the recommended 500 eV by about 1% at most. Leaving out the Born charges' forces lowered it by 2 to 6%. VASP's force constants, with our own sum, gave 7% more in one cell. Twice the atoms moved GeSe₂'s by −1 ± 3%.", "cautions": ["Some of these results are doubtful; see the notes after them."], "at_300_k_w_per_m_k": 0.15, "its_standard_error_over_the_cells": 0.003, "by_cell_at_300_k_w_per_m_k": {"1": 0.156, "2": 0.139, "3": 0.144, "4": 0.146, "5": 0.157, "6": 0.156}, "thermal_diffusivity_at_300_k_mm2_per_s": 0.11, "by_temperature_w_per_m_k": {"100 K": 0.133, "150 K": 0.142, "200 K": 0.146, "250 K": 0.148, "300 K": 0.15, "400 K": 0.151, "500 K": 0.152, "600 K": 0.152}, "notes_on_the_results": {"cautions": ["In cells 2 and 6, some interpolated modes away from Γ are imaginary, and are left out."]}}, "minimum_thermal_conductivity": {"method": "Cahill and Pohl's formula, for comparison, with the speeds of sound from Voigt's averages of VASP's r²SCAN+rVV10 elastic constants. For those a learned potential proposed how the ions follow a strain.", "known_error": "It reads high. For about 35 chalcogenides, the value at 300 K was a median 1.3 times the measured one, and 1.1 to 2.1 for eight in ten. Such cells' Young's moduli average about 14% under the measured ones, so the speeds are probably a little low.", "longitudinal_and_transverse_speeds_km_per_s": [2.16, 1.13], "at_300_k_w_per_m_k": 0.26, "at_high_temperature_w_per_m_k": 0.26}, "thermodynamics": {"method": "Our harmonic sums over the same r²SCAN+rVV10 modes of our DFT code, at constant volume.", "known_error": "They weren't checked against measurements. They leave out anharmonicity, expansion, the glass transition and the configurational entropy.", "heat_capacity_j_per_g_k": {"100 K": 0.224, "150 K": 0.268, "200 K": 0.289, "250 K": 0.301, "300 K": 0.307, "400 K": 0.314, "500 K": 0.317, "600 K": 0.319}, "vibrational_entropy_at_300_k_j_per_k_and_mole_of_atoms": 41.5, "zero_point_energy_mev_per_atom": 26.5}, "vibrations": {"method": "Our sums over the same harmonic r²SCAN+rVV10 modes and Allen–Feldman diffusivities of our DFT code, with the cells pooled. A participation ratio is 1 where all atoms share a mode's energy equally.", "known_error": "They weren't checked against measurements. In four cells of various glasses, VASP's wavenumbers agreed within about 5 cm⁻¹ (root mean square). So small a cell describes the lowest band poorly, and overstates a localised mode's participation ratio.", "columns": ["per cent of the modes", "their mean diffusivity in mm²/s", "per cent of the conductivity at 300 K", "their mean participation ratio at Γ", "per cent of the infrared intensity at Γ, by the Born charges of every cell"], "by_wavenumber_per_cm": {"0 to 20": [3.1, 0.42, 12.3, 0.42, 0.1], "20 to 40": [9.2, 0.275, 24.0, 0.49, 0.9], "40 to 60": [10.4, 0.195, 19.2, 0.47, 1.9], "60 to 80": [10.1, 0.146, 14.0, 0.44, 2.5], "80 to 100": [9.2, 0.111, 9.6, 0.41, 2.7], "100 to 120": [8.4, 0.081, 6.3, 0.38, 2.7], "120 to 140": [5.9, 0.044, 2.4, 0.25, 1.9], "140 to 160": [2.6, 0.013, 0.3, 0.11, 0.9], "160 to 180": [0.5, 0.011, 0.0, 0.05, 2.6], "180 to 200": [2.0, 0.016, 0.3, 0.06, 12.5], "200 to 220": [7.4, 0.039, 2.5, 0.19, 33.5], "220 to 240": [10.9, 0.04, 3.8, 0.25, 17.9], "240 to 260": [11.7, 0.035, 3.5, 0.25, 12.0], "260 to 280": [7.5, 0.026, 1.6, 0.17, 6.9], "280 to 300": [1.0, 0.009, 0.1, 0.08, 1.0], "300 to 320": [0.1, 0.0, 0.0, 0.03, 0.1]}}, "dielectric_response": {"method": "Perturbation theory in r²SCAN+rVV10 by our DFT code, on one shifted k-point, with the ions' part from the harmonic modes at Γ. One soft mode can dominate that part in a cell, so these are medians over every cell.", "known_error": "These weren't checked against measurements, and defect levels in a quenched cell's gap can inflate them. In 99 chalcogenide cells the electronic constant was a median 6% above that of a method in VASP, and the static one 9%. In cells 3 and 4, the program warned that the k-points may be too few for this response.", "electronic_dielectric_constant": 8.37, "static_dielectric_constant": 11.6, "mean_born_charges_e": {"As": 1.34, "Se": -1.19}}, "run_times": ["r²SCAN+rVV10 relaxation, perturbation theory with a field and Allen–Feldman sums in our DFT code, 6 runs (98 to 102 atoms): 812 to 1,111 s each on 16 vCPUs (AMD EPYC)."]}